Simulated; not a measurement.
{"formula": "BaAl2O4", "space_group": "P6_322", "property": "surface energy and band edges", "of": {"face": "(1 0 -1 1)", "termination": "half a plane of O, with O at 0.59 Å and Al at 0.89 Å beneath it as cut"}, "method": {"name": "r²SCAN on a slab, with HSE06 for the band edges that are marked so", "program": "dft", "known_error": "In our tests on ten faces, ionisation energies were on average 0.4 eV off in HSE06 and 0.8 in r²SCAN, and up to 1.1 and 1.7 too low (MgO), and seven faces' affinities 0.3 and 0.4 eV off on average, and up to 0.9 and 1.2; the surface energy is untested."}, "notes": ["The band edges are the crystal's own, and leave out the face's states in the gap.", "The cut leaves half of one plane on each side, and a face that ends in a whole plane can have very different values.", "The cut breaks 9.6 Ba–O (2.89 to 3.00 Å) and 5.8 Al–O (1.75 Å) bonds per nm², for the two new faces together.", "The slab is bare and stoichiometric. A learned potential (PET-OMat) chose its cut and starting positions, from which r²SCAN relaxed it, with its middle held. A reconstruction may have been missed.", "The remaining notes are on the crystal's structure and ground state.", "The gap in r²SCAN is typically 20 to 30% too narrow, by our tests."], "caution": "Some of these results are doubtful; see the notes after them.", "values": {"surface_energy_J_per_m2": 1.64, "ionisation_energy_eV": 6.53, "electron_affinity_eV": 1.99, "ionisation_energy_hse06_eV": 7.28, "electron_affinity_hse06_eV": 1.68, "gap_at_face_eV": 1.66, "filled_surface_states_above_valence_top_eV": 2.24, "empty_surface_states_below_conduction_bottom_eV": 0.64, "tensile_surface_stress_averaged_over_directions_N_per_m": 0.3, "outer_atoms_move_out_from_slab_middle_A": {"O": -0.11}}, "structure": {"cell": {"a": 5.203, "c": 8.894}, "sites": [["Ba", "2b", 0, 0, 0.25], ["Al", "4f", "1/3", "2/3", 0.0541], ["O", "2c", "1/3", "2/3", 0.25], ["O", "6g", 0.6463, 0, 0]], "relaxed_in": "r²SCAN", "starting_structure": "a calculated one from the Materials Project", "slab": {"atoms": 140, "thickness_A": 20.1, "surface_cell": {"a": 5.2, "b": 19.94, "gamma": 90.0}}}, "ground_state": {"method": "r²SCAN", "program": "dft", "energy_above_hull_meV_per_atom": 0, "magnetic_order": "none"}, "notes_on_the_results": {"notes": ["The gap at the face isn't converged with thickness: a thinner slab's is at most 1.02 eV.", "The surface stress isn't converged with thickness: a thinner slab gives -0.1 N/m.", "Another cut of this face, which the learned potential puts about as low or lower, wasn't calculated to the end or failed a check."]}, "run_times": {"this_property": ["The learned potential PET-OMat, screening and relaxations of candidate slabs, 3 runs (at most 128 atoms): from 2.0 min (1 face) to 13 min (14 faces) on 16 vCPUs, summing to 18 min.", "r²SCAN single point, 15 runs: from 9 s (42 atoms, 16 k-points, cell with vacuum) to 9.0 min (140 atoms, 4 k-points, cell with vacuum) on 16 vCPUs, summing to 33 min.", "r²SCAN single point, 8 runs: from 7 s (14 atoms, 48 k-points) to 40 s (42 atoms, 6 k-points, cell with vacuum) on 4 vCPUs, summing to 2.5 min.", "r²SCAN single point (140 atoms, 36 k-points, cell with vacuum): 8.2 min on 32 vCPUs (AMD EPYC).", "r²SCAN relaxation in a fixed cell, 8 runs (cell with vacuum): from 25 s (28 atoms, 16 k-points, 5 steps) to 27 min (140 atoms, 4 k-points, 21 steps) on 16 vCPUs (AMD EPYC), summing to 64 min.", "r²SCAN single point with band energies, 4 runs (cell with vacuum): from 19 s (42 atoms, 16 k-points, bands at 14 k-points) to 19 min (140 atoms, 4 k-points, bands at 14 k-points) on 16 vCPUs, summing to 35 min.", "r²SCAN single point with band energies (14 atoms, 48 k-points, bands at 1 k-point): 7 s on 4 vCPUs (Intel Xeon).", "HSE06 single point with band energies (14 atoms, 48 k-points, bands at 3 k-points): 83 s on 16 vCPUs (Intel Xeon).", "HSE06 single point, 2 runs (cell with vacuum): 3.0 min (28 atoms, 9 k-points) and 9.3 min (42 atoms, 6 k-points) on 16 vCPUs.", "HSE06 single point (84 atoms, 3 k-points, cell with vacuum): 9.0 min on 32 vCPUs (AMD EPYC).", "Together these used 53 vCPU-hours.", "These runs were for 5 cuts of its faces together."]}}